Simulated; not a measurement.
{"formula": "KTl3Mo2O8", "space_group": "P-3m1", "property": "refractive index and optical absorption", "method": {"name": "r²SCAN by independent particles, moved to HSE06's gap, without excitons, local fields, phonons or spin–orbit coupling", "program": "dft", "known_error": "In our tests on 54 crystals with direct gaps over 1.2 eV, it missed the refractive index measured below the gap by 3% on average, while Abbe numbers were about a quarter too high, and absorption near the edge was often only half the measured."}, "notes": ["If p, d or f levels of Tl form a band edge, spin–orbit coupling mixes them, which can shrink the spread between polarisations.", "The onsets share the error of HSE06's gap. In our tests on 35 oxides of early transition metals to which it gave over 4 eV, HSE06's gap was always wider than the measured one, mostly an edge of absorption, by 1.0 eV on average.", "The remaining notes are on the crystal's structure and ground state.", "In a wide-gap oxide of Ti, V, Nb, Ta, Mo or W, the gap in r²SCAN is typically 0 to 15% below the measured edge of absorption, by our tests.", "With spin–orbit coupling a gap in r²SCAN is usually too narrow, so it needn't be nearer the real one than the gap without."], "caution": "Some of these results are doubtful; see the notes after them.", "structure": {"cell": {"a": 6.189, "c": 8.133}, "sites": [["K", "1a", 0, 0, 0], ["Tl", "1b", 0, 0, 0.5], ["Tl", "2d", "1/3", "2/3", 0.1783], ["Mo", "2d", "1/3", "2/3", 0.6923], ["O", "2d", "1/3", "2/3", 0.4741], ["O", "6i", 0.1785, 0.8215, 0.7672]], "relaxed_in": "r²SCAN", "starting_structure": "a calculated one from the Alexandria database"}, "values": {"refractive_index_at_long_wavelengths": 2.02, "electronic_permittivity": 4.09, "refractive_index_at_589_nm": 2.08, "refractive_index_at_589_nm_by_polarisation": {"across c": 2.07, "along c": 2.1}, "birefringence_at_long_wavelengths": 0.024, "birefringence_at_589_nm": 0.023, "abbe_number": 24, "onset_of_direct_absorption_at_1_per_μm_eV": 4.59, "onset_above_band_gap_eV": 0.23, "onset_of_direct_absorption_at_10_per_μm_eV": 4.99, "direct_absorption_at_589_nm_per_μm": 0, "efficiency_of_an_ideal_solar_cell_0.5_μm_thick_by_direct_absorption_percent": 0.0}, "ground_state": {"method": "r²SCAN", "program": "dft", "energy_above_hull_meV_per_atom": 0, "magnetic_order": "none"}, "notes_on_the_results": {"notes": ["Every transition is moved up by 0.76 eV, which makes the least direct gap 4.59 eV, as in HSE06. The band gap in HSE06 is 4.36 eV, and without phonons nothing is absorbed between the two.", "The transition across r²SCAN's least direct gap, at Γ, is allowed: its Kane energy 2|p|²/m is 1.76 eV, as a mean over polarisations (2.6 across c and 0.00 along c). That is summed over the 2 transitions within about 0.03 eV of the lowest.", "Some polarisation reaches 1 per μm at 4.59 eV, and at 4.95 eV all of them do, a spread of 0.36 eV. By axis, it is first reached at 4.59 eV across c and 4.95 eV along c.", "Up to 12 eV, the mean ε₂, smoothed by 0.1 eV, has peaks of 6.8 at 6.1 eV, 6.9 at 8.2 eV, 7.1 at 8.9 eV and 2.5 at 11.0 eV.", "Spin–orbit coupling, which is left out, narrows the least direct gap by 0.21 eV, and may move the onsets by as much."]}, "run_times": {"this_property": ["HSE06 single point with band energies (14 atoms, 18 k-points, bands at 1 k-point): 14 s on 16 vCPUs (Intel Xeon).", "r²SCAN single point with independent-particle optics (14 atoms, 100 k-points, 125 bands, k·p interpolation between the k-points): 84 s on 4 vCPUs (Intel Xeon).", "r²SCAN single point with independent-particle optics (14 atoms, 100 k-points, 1 k-point for the optics, 39 empty bands): 27 s on 4 vCPUs (Intel Xeon).", "Together these used 11 vCPU-minutes."]}}